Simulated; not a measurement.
{"what": "The passage of one Rh atom through monolayer GaSe with one Se vacancy in the upper face.", "series": ["Metals through monolayer GaSe with one Se vacancy in the upper face (the metal changes)", "Rh through openings in monolayer GaSe (the opening changes)", "Rh through sheets with one chalcogen vacancy in the upper face (the sheet changes)"], "method": "Plane-wave PAW DFT in our DFT code, with a smooth cutoff about 450 eV, Gaussian smearing of 0.01 eV, a dipole correction and a search for lower electronic states at each minimum and top. Structures, and every value that names no other method, are from r²SCAN+rVV10 on Γ alone, at its own lattice constant. The values of HSE06+rVV10, rev-vdW-DF2, RPBE are single points at those structures, and not their own minima or saddles. HSE06's rVV10 has our DFT code's own fitted damping. RPBE has no dispersion. Each value under energies includes the change that r²SCAN+rVV10 gave on a Γ-centred 3×3 k-mesh. The periodic cell is neutral, with one guest, and the sheet free-standing, with no substrate, metal film or field. Energies are static, with no zero-point or thermal terms, and with collinear spin and no spin–orbit coupling.", "search": "The learned potential PET-MAD-S 1.6 proposed the structures: it dropped the atom on up to ten spots of each face (or of one, where they're alike) and put it at 16 random places in the sheet, all within 2.8 Å of the defect's middle, and relaxed 5 ways through, of which 1 had its minima relaxed in DFT. The minima and tops given here were then relaxed in r²SCAN+rVV10, with every atom free and the cell fixed, the tops by a climbing elastic band. The atom was also dropped into the widest channel, and straight over the potential's best landing, in r²SCAN+rVV10 itself. The path is the lowest over all those hops, which may be joined through copies by symmetry. Hops that looked far lower than the highest weren't climbed. No path was tried on which the atom stays behind in place of one of the sheet's, so a lower route may exist.", "lab_check": "The barriers are unchecked, as we found no measured one for a metal's passage through a known opening. Against related measurements, mostly on supported sheets or bulk crystals, r²SCAN+rVV10 missed two of our marks. Taking a top under the free atom's energy plus 0.3 eV as passable, it gave 4 of 5 reported outcomes (3 of them inferred with DFT's help), but not the only one that was blocked, Au at bilayer silica. For K on graphene it gave a binding 46% (0.46 eV) stronger, and a height just over 7% lower, than those on graphite, against marks of 25% and 7%. It met our marks on 6 bond lengths in graphene's holes (1.2% off on average; 4 are EXAFS fits of N-doped carbon powders) and on adatoms' sites and magnetism (5 of 6 right, but not Co's site).", "known_errors": "The search can miss a lower path or minimum. A second one, with other random starts and twice the effort, moved 5 of 58 random cases' barriers by over 0.1 eV: one down by 0.4 eV (53%), and four up by 8 to 14%. Another learned potential led DFT to a barrier over 0.1 eV lower in 2 of 27 (by 4 to 5%), and to such a deeper minimum in 1 of 28 (by 7% of its binding). Cells about twice as large moved 10 barriers by 0.05 eV on average (1.5% of their mean, but 45% of the smallest), and their binding energies by up to 7%, though the cases that depend most on the k-mesh weren't among them. In 4 cases VASP, on the same structures, differed by up to 0.02 eV in the barrier (at most 8%) and up to 0.13 eV in the binding energy (29% of that one).", "definitions": "A minimum counts if the guest has pulled none of the sheet's atoms from its place and lies within 3.6 Å of the defect's axis, or else only where no other was found. A landing is the lowest such one that an atom dropped from that side relaxed into, which can lie within the sheet, or at which the proposed paths stopped at over 2.9 Å from the middle on that side, if the way from there has the same top. A barrier is the path's top over that landing, so it leaves out the energy to get away again afterwards. The binding energy is the free atom's and the empty sheet's, less that of the deepest minimum that counts, which needn't lie on the path. A height is over the sheet's middle plane, as that lies about the atom. The solid metal is fcc Rh. An atom is out of its place if it has lost over half of its bonds or, except at a landing, if the guest has taken its site. Such exchanges weren't searched for, and can lie much deeper.", "empty_sheet": {"cell": "Ga32Se31", "unstrained_lattice_constant_A": 3.751, "faces_are_alike": false, "widest_straight_channel_radius_to_the_nuclei_A": 2.03, "cell_moment_muB": {"r²SCAN+rVV10": 0.0, "HSE06+rVV10": 0.0, "rev-vdW-DF2": 0.0, "RPBE": 0.0}, "highest_filled_and_lowest_empty_level_from_the_upper_vacuum_eV": {"r²SCAN+rVV10": [-5.81, -3.96], "HSE06+rVV10": [-6.02, -3.8]}, "about": "This is the lowest form that was found from starts near the plain cut. One whose atoms have hopped to other sites could be lower.", "largest_move_as_the_opening_relaxed_A": 0.32}, "free_atom_moment_muB": {"r²SCAN+rVV10": 3.0, "HSE06+rVV10": 3.0, "rev-vdW-DF2": 3.0, "RPBE": 3.0}, "outcome": "On the way from below the atom meets a trap, out of which it has to climb about 0.5 eV in r²SCAN+rVV10, more than the barrier from that side. In r²SCAN+rVV10 the opening holds the atom 4.0 eV more tightly than the perfect sheet does, so getting away costs more than passing.", "energies": {"barrier_from_above_eV": {"r²SCAN+rVV10": 2.41, "HSE06+rVV10": 2.08, "rev-vdW-DF2": 2.1, "RPBE": 1.99}, "barrier_from_below_eV": {"r²SCAN+rVV10": 0.1, "HSE06+rVV10": 0.06, "rev-vdW-DF2": 0.22, "RPBE": 0.19}, "binding_energy_eV": {"r²SCAN+rVV10": 6.71, "HSE06+rVV10": 6.4, "rev-vdW-DF2": 6.68, "RPBE": 5.62}, "top_over_the_free_atom_eV": {"r²SCAN+rVV10": -2.75, "HSE06+rVV10": -2.52, "rev-vdW-DF2": -3.09, "RPBE": -2.19}, "top_over_the_deepest_minimum_eV": {"r²SCAN+rVV10": 3.95, "HSE06+rVV10": 3.88, "rev-vdW-DF2": 3.59, "RPBE": 3.44}, "deepest_minimum_over_the_solid_metal_eV": {"r²SCAN+rVV10": -0.92}, "top_over_the_solid_metal_eV": {"r²SCAN+rVV10": 3.03}, "deepest_minimum_over_an_adatom_on_the_perfect_sheet_eV": {"r²SCAN+rVV10": -4.03, "HSE06+rVV10": -3.99, "rev-vdW-DF2": -3.57, "RPBE": -3.41}, "top_over_an_adatom_on_the_perfect_sheet_eV": {"r²SCAN+rVV10": -0.08, "HSE06+rVV10": -0.11, "rev-vdW-DF2": 0.02, "RPBE": 0.02}}, "agreement": {"barrier_from_above": "The 4 functionals span 0.42 eV (17% of r²SCAN+rVV10's value), and agree on the sign.", "binding_energy": "The 4 functionals span 1.09 eV (16% of r²SCAN+rVV10's value), and agree on the sign.", "top_over_the_free_atom": "The 4 functionals span 0.90 eV (33% of r²SCAN+rVV10's value), and agree on the sign."}, "rates": {"about": "log₁₀ of the passages a second of an atom at the upper landing, by Arrhenius's law with an assumed, and not calculated, attempt frequency of 10¹³ per second. It leaves out getting away on the far side, and the atom's leaving by easier ways.", "at_100_C": {"r²SCAN+rVV10": -19.5, "HSE06+rVV10": -15.1, "rev-vdW-DF2": -15.4, "RPBE": -13.9, "spread_in_decades": 5.7}, "at_400_C": {"r²SCAN+rVV10": -5.0, "HSE06+rVV10": -2.6, "rev-vdW-DF2": -2.7, "RPBE": -1.9, "spread_in_decades": 3.1}}, "landing_from_above": {"height_A": 2.37, "nearest_neighbours_A": {"Ga": [2.37, 2.37, 2.37]}, "guest_hirshfeld_moment_muB": 0.58, "guest_bader_charge_e": -0.46, "largest_move_of_a_sheet_atom_A": 0.22, "cell_moment_muB": {"r²SCAN+rVV10": 1.0, "HSE06+rVV10": 1.0, "rev-vdW-DF2": 1.0, "RPBE": 1.0}, "highest_filled_and_lowest_empty_level_from_the_upper_vacuum_eV": {"r²SCAN+rVV10": [-5.86, -5.38], "HSE06+rVV10": [-6.11, -4.97]}}, "landing_from_below": {"height_A": -2.99, "nearest_neighbours_A": {"Ga": [2.23], "Se": [2.4, 2.41, 2.61]}, "guest_hirshfeld_moment_muB": 0.69, "guest_bader_charge_e": -0.07, "sheet_bonds_opened": ["Ga–Se from 2.46 to 3.38 Å", "Ga–Se from 2.46 to 3.54 Å"], "largest_move_of_a_sheet_atom_A": 0.68, "cell_moment_muB": {"r²SCAN+rVV10": 1.0, "HSE06+rVV10": 1.0, "rev-vdW-DF2": 1.0, "RPBE": 1.0}, "highest_filled_and_lowest_empty_level_from_the_upper_vacuum_eV": {"r²SCAN+rVV10": [-5.4, -4.27], "HSE06+rVV10": [-5.78, -4.02]}}, "deepest_minimum": {"height_A": 0.15, "nearest_neighbours_A": {"Ga": [2.39, 2.39, 2.39, 2.53, 2.53, 2.53], "Se": [2.66]}, "guest_hirshfeld_moment_muB": 0.32, "guest_bader_charge_e": -0.77, "largest_move_of_a_sheet_atom_A": 0.19, "cell_moment_muB": {"r²SCAN+rVV10": 1.0, "HSE06+rVV10": 1.0, "rev-vdW-DF2": 1.0, "RPBE": 1.0}, "highest_filled_and_lowest_empty_level_from_the_upper_vacuum_eV": {"r²SCAN+rVV10": [-4.95, -4.42], "HSE06+rVV10": [-5.17, -4.23]}}, "top_of_the_path": {"height_A": -2.79, "nearest_neighbours_A": {"Ga": [2.28], "Se": [2.39, 2.41]}, "guest_hirshfeld_moment_muB": 0.79, "guest_bader_charge_e": -0.04, "sheet_bonds_opened": ["Ga–Se from 2.46 to 3.33 Å", "Ga–Se from 2.46 to 3.45 Å"], "largest_move_of_a_sheet_atom_A": 0.73, "cell_moment_muB": {"r²SCAN+rVV10": 1.0, "HSE06+rVV10": 1.0, "rev-vdW-DF2": 1.0, "RPBE": 1.0}, "highest_filled_and_lowest_empty_level_from_the_upper_vacuum_eV": {"r²SCAN+rVV10": [-5.68, -4.62], "HSE06+rVV10": [-6.07, -4.11]}, "energy_of_bending_the_sheet_alone_eV": 2.28}, "path": {"about": "From above to below, in r²SCAN+rVV10, without the finer mesh. Energies count from the landing from above, and the images' include the smearing's entropy.", "steps": [{"minimum_eV": 0.0, "height_A": 2.37, "nearest_neighbours_A": {"Ga": [2.37, 2.37, 2.37]}}, {"hop": "climbed", "top_eV": 0.98, "images_height_A": [2.37, 2.25, 1.56, 1.24, 1.34, 1.12, 0.9], "images_eV": [0.0, 0.41, 0.98, 0.93, 0.71, 0.81, 0.57], "images_cell_moment_muB": [1.0, 1.0, 1.0, 1.0, 1.0, 1.0, 1.0], "its_dips_relaxed": [{"minimum_eV": 0.69, "height_A": 1.29, "nearest_neighbours_A": {"Ga": [2.32, 2.44, 2.44, 2.58], "Se": [2.56]}}]}, {"minimum_eV": 0.57, "height_A": 0.9, "nearest_neighbours_A": {"Ga": [2.31, 2.42, 2.44, 2.56], "Se": [2.56, 2.77]}}, {"hop": "climbed", "top_eV": 2.14, "images_height_A": [0.9, 0.65, 0.37, 0.1, -0.29, -0.77, -1.11, -1.77, -2.42], "images_eV": [0.57, 0.57, 0.43, 0.61, 1.23, 1.72, 1.86, 2.14, 1.88], "images_cell_moment_muB": [1.0, 1.0, 1.0, 1.0, 1.0, 1.0, 1.0, 1.0, 1.0], "its_dips_relaxed": [{"minimum_eV": 0.43, "height_A": 0.38, "nearest_neighbours_A": {"Ga": [2.37, 2.37, 2.49, 2.55, 2.59, 2.77], "Se": [2.61]}}]}, {"minimum_eV": 1.88, "height_A": -2.42, "nearest_neighbours_A": {"Se": [2.28, 2.59, 2.62], "Ga": [2.36, 2.38]}}, {"hop": "climbed", "top_eV": 2.43, "images_height_A": [-2.42, -2.33, -2.44, -2.79, -2.99], "images_eV": [1.88, 2.09, 2.0, 2.43, 2.31], "images_cell_moment_muB": [1.0, 1.0, 1.0, 1.0, 1.0], "its_dips_relaxed": [{"minimum_eV": 1.88, "height_A": -2.56, "nearest_neighbours_A": {"Se": [2.28, 2.61, 2.62], "Ga": [2.36, 2.37]}}]}, {"minimum_eV": 2.31, "height_A": -2.99, "nearest_neighbours_A": {"Ga": [2.23], "Se": [2.4, 2.41, 2.61]}}], "crosses_this_far_from_the_axis_A": 2.1}, "structures": {"about": "Cartesian positions in Å, from r²SCAN+rVV10, of the guest and of 24 of the sheet's atoms about its way.", "cell": [[15.003, 0.0, 0.0], [-7.501, 12.993, 0.0], [0.0, 0.0, 19.0]], "empty": ["Ga -1.61 0.93 1.16", "Ga -1.81 1.04 -1.29", "Se 0.00 0.00 -2.59", "Ga -3.73 4.29 1.24", "Se -1.82 3.13 2.33", "Se -1.87 3.25 -2.37", "Ga 0.00 -1.85 1.16", "Ga 0.00 -2.09 -1.29", "Se 1.80 -3.14 2.33", "Se 1.88 -3.25 -2.37", "Ga 1.61 0.93 1.16", "Ga 1.81 1.04 -1.29", "Se 3.62 0.01 2.33", "Se 3.75 -0.01 -2.37", "Ga 0.00 4.33 1.22", "Ga 0.00 4.34 -1.21", "Se 1.82 3.13 2.33", "Se 1.87 3.25 -2.37", "Se -3.62 0.01 2.33", "Se -3.75 -0.01 -2.37", "Ga -3.75 -2.16 1.22", "Ga -3.76 -2.17 -1.21", "Se -1.80 -3.14 2.33", "Se -1.88 -3.25 -2.37"], "landing_from_above": ["Rh 0.00 0.01 2.34", "Ga -1.80 1.04 1.19", "Ga -1.87 1.08 -1.26", "Se 0.00 0.00 -2.42", "Ga -3.75 4.33 1.23", "Se -1.87 3.23 2.36", "Se -1.88 3.26 -2.38", "Ga 0.00 -2.07 1.20", "Ga 0.00 -2.16 -1.25", "Se 1.86 -3.23 2.36", "Se 1.89 -3.26 -2.37", "Ga 1.80 1.04 1.20", "Ga 1.87 1.08 -1.25", "Se 3.73 0.00 2.36", "Se 3.76 -0.01 -2.38", "Ga 0.00 4.33 1.22", "Ga 0.00 4.34 -1.21", "Se 1.87 3.23 2.36", "Se 1.88 3.26 -2.38", "Se -3.73 0.00 2.36", "Se -3.76 -0.01 -2.38", "Ga -3.75 -2.16 1.22", "Ga -3.76 -2.17 -1.21", "Se -1.86 -3.23 2.36", "Se -1.89 -3.26 -2.37"], "landing_from_below": ["Rh -1.51 1.36 -2.78", "Ga -1.53 0.61 1.74", "Ga -1.93 0.93 -0.63", "Se 0.25 -0.29 -2.90", "Ga -3.68 4.23 1.21", "Se -1.79 3.08 2.40", "Se -2.01 3.70 -2.82", "Ga -0.12 -1.82 1.22", "Ga 0.01 -2.07 -1.26", "Se 1.76 -3.08 2.35", "Se 1.88 -3.27 -2.28", "Ga 1.95 1.10 0.94", "Ga 1.77 0.99 -1.53", "Se 3.67 0.04 2.30", "Se 3.85 -0.01 -2.39", "Ga -0.09 4.24 1.08", "Ga -0.14 4.31 -1.38", "Se 1.82 3.16 2.21", "Se 1.84 3.26 -2.44", "Se -3.78 -0.09 2.59", "Se -3.72 0.01 -2.44", "Ga -3.81 -2.16 1.27", "Ga -3.75 -2.11 -1.18", "Se -1.86 -3.19 2.34", "Se -1.89 -3.24 -2.30"], "deepest_minimum": ["Rh 0.00 0.00 -0.02", "Ga -1.76 1.01 1.24", "Ga -1.86 1.08 -1.36", "Se 0.00 0.00 -2.68", "Ga -3.74 4.30 1.24", "Se -1.85 3.19 2.39", "Se -1.88 3.28 -2.41", "Ga 0.00 -2.03 1.24", "Ga 0.00 -2.15 -1.36", "Se 1.84 -3.20 2.39", "Se 1.90 -3.27 -2.41", "Ga 1.76 1.01 1.24", "Ga 1.86 1.08 -1.36", "Se 3.69 0.01 2.39", "Se 3.78 -0.01 -2.41", "Ga 0.00 4.30 1.23", "Ga 0.00 4.31 -1.21", "Se 1.85 3.19 2.39", "Se 1.88 3.28 -2.41", "Se -3.69 0.01 2.39", "Se -3.78 -0.01 -2.41", "Ga -3.72 -2.15 1.23", "Ga -3.74 -2.16 -1.21", "Se -1.84 -3.20 2.39", "Se -1.90 -3.27 -2.41"], "top_of_the_path": ["Rh -0.90 1.68 -2.83", "Ga -1.55 0.69 1.50", "Ga -1.87 0.95 -0.90", "Se 0.39 -0.35 -2.96", "Ga -3.70 4.23 1.21", "Se -1.80 3.08 2.36", "Se -1.98 3.81 -2.82", "Ga -0.10 -1.79 1.18", "Ga -0.01 -2.09 -1.29", "Se 1.76 -3.08 2.33", "Se 1.89 -3.29 -2.28", "Ga 1.85 1.03 0.98", "Ga 1.79 0.94 -1.49", "Se 3.65 0.03 2.30", "Se 3.88 -0.01 -2.36", "Ga -0.08 4.28 1.09", "Ga -0.14 4.39 -1.35", "Se 1.79 3.14 2.21", "Se 1.78 3.22 -2.44", "Se -3.72 -0.05 2.51", "Se -3.69 0.03 -2.32", "Ga -3.80 -2.17 1.28", "Ga -3.77 -2.14 -1.15", "Se -1.84 -3.18 2.34", "Se -1.91 -3.26 -2.32"]}, "run_times": ["relaxation with r²SCAN+rVV10 in our DFT code (4 atoms): 10 s on 8 vCPUs (AMD EPYC).", "starting structures, relaxed by the learned potential PET-MAD-S 1.6 (63 atoms): 33 s on 4 vCPUs (AMD EPYC).", "r²SCAN+rVV10 relaxations in our DFT code, with searches for lower electronic states, 29 runs (63 to 64 atoms): 45 to 825 s each on 16 vCPUs (AMD EPYC, Intel Xeon).", "a search for resting places and paths, by the learned potential PET-MAD-S 1.6 (64 atoms): 667 s on 8 vCPUs (AMD EPYC).", "r²SCAN+rVV10 climbing elastic band in our DFT code, with a search for lower electronic states at its top, 3 runs (64 atoms): 836 to 1,408 s each on 16 vCPUs (AMD EPYC, Intel Xeon).", "single points in our DFT code, with searches for lower electronic states, by r²SCAN+rVV10, rev-vdW-DF2, RPBE, 6 runs (1 to 64 atoms): 60 to 433 s each on 16 vCPUs (AMD EPYC, Intel Xeon).", "HSE06+rVV10 single point in our DFT code, started from r²SCAN+rVV10's, with searches for lower electronic states, 6 runs (1 to 64 atoms): 14 to 31 s each on one H200.", "single points in our DFT code, with searches for lower electronic states, by r²SCAN+rVV10 (63 atoms): 57 s on 16 vCPUs (AMD EPYC).", "r²SCAN+rVV10 relaxation of the solid metal in our DFT code (1 atoms): 10 s on 8 vCPUs (AMD EPYC)."]}